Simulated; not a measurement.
{"formula": "Ca7CrN6", "space_group": "Pbcn", "property": "orbital make-up of the electronic states", "method": {"name": "r²SCAN, with Löwdin's projections of the states", "program": "our DFT code", "known_error": "In our tests on 61 crystals, our DFT code and VASP agreed within 0.05 eV on a centre and 1 point on a share nine times in ten, but another choice of orbitals often changes a share by 10 to 60% of itself, and typically moves a centre by 0.1 eV, or by 0.3 for an early metal's d and 0.7 for a metal's p."}, "notes": ["Our DFT code projects the states on free atoms' orbitals, made orthogonal by Löwdin's method, and our own script averages over energy, so counts and shares are approximate.", "A shell's centre is the mean energy of the middle 80% of its filled states, over all its element's atoms, and its marks are the means around their 10% and 90% points. Its count includes its share of the bonds, so a formally empty shell has one too.", "What a shell has below the lowest energy that is counted, as in the 2s bands of N, O and F, is left out, so its count can be short.", "Energies are from the valence-band top, and states are counted down to −12 eV. A shell may have gaps between its marks, so its centre is a mean and needn't be a level. Weight in a distant band can pull a mark far out, and the centre too.", "The shares of the highest filled and the lowest empty state are means over any states that are degenerate with them. Those within 0.3 eV can differ, since a flatter band nearby can outweigh that state.", "The rest of the states lies in shells that aren't named, such as most elements' outer s, or in no orbital, as between the atoms. Most metals' empty p shells aren't projected on, so their neighbours' counts and shares take in part of that weight.", "The empty d shell of Ca is projected on for the shares, and not for the counts.", "The d shell of Ca is wide enough to take in part of the neighbours' states, so its weight in the filled states can be too high.", "The remaining notes are on the crystal's structure and ground state.", "r²SCAN can choose the wrong magnetic order, or give one to a crystal that really has none."], "caution": "The crystal's structure or ground state is in some doubt; see the notes after the results.", "structure": {"cell": {"a": 10.84, "b": 6.178, "c": 13.008}, "sites": [["Ca", "4c", 0, 0.0581, 0.25], ["Ca", "8d", 0.0377, 0.2316, 0.523], ["Ca", "8d", 0.2051, 0.3917, 0.1179], ["Ca", "8d", 0.2303, 0.3524, 0.8734], ["Cr", "4c", 0, 0.5661, 0.25], ["N", "8d", 0.0488, 0.3933, 0.3574], ["N", "8d", 0.1296, 0.2571, 0.7075], ["N", "8d", 0.1661, 0.0919, 0.9952]], "relaxed_in": "r²SCAN", "starting_structure": "a calculated one from the Materials Project"}, "values": {"filled_shells": {"Cr 3d": {"electrons_per_atom": 4.3, "centre_eV": -3.57, "lower_mark_eV": -4.8, "upper_mark_eV": -0.3}, "N 2p": {"electrons_per_atom": 4.7, "centre_eV": -3.02, "lower_mark_eV": -4.4, "upper_mark_eV": -2.0}}, "shares_within_0.3_eV_of_the_valence_band_top_percent": {"Cr 3d": 46, "N 2p": 32, "Ca 3d": 15, "the rest": 7}, "shares_within_0.3_eV_of_the_conduction_band_bottom_percent": {"Ca 3d": 45, "Cr 3d": 24, "N 2p": 10, "the rest": 20}, "shares_of_the_highest_filled_state_percent": {"Cr 3d": 44, "N 2p": 39, "Ca 3d": 12, "the rest": 6}, "shares_of_the_lowest_empty_state_percent": {"Ca 3d": 42, "Cr 3d": 26, "N 2p": 7, "the rest": 25}}, "ground_state": {"method": "r²SCAN", "program": "our DFT code", "energy_above_hull_meV_per_atom": 36, "magnetic_order": "antiferromagnetic"}, "notes_on_the_results": {"notes": ["The remaining notes are on the crystal's structure and ground state.", "Without a U, the gap in r²SCAN of a compound with moments on an open d shell can be several times too narrow."]}, "run_times": {"this_property": ["Our DFT code, r²SCAN single point with density of states, 2 runs (112 atoms, 3×3×3 k-mesh, 5×5×5 k-mesh for the density of states, spin-polarised): 21 to 38 min each on 16 vCPUs.", "Of these, the runs added for the analysis of the shells (methods run: r²SCAN) used 5.6 vCPU-hours.", "Of these, the runs added for the analysis of the band edges (methods run: r²SCAN) used 10 vCPU-hours.", "A calculation may also rest on runs that weren't added for it."]}}